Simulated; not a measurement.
{"formula": "Mg2VN3", "space_group": "Cmc2_1", "property": "Bader charges", "method": {"name": "r²SCAN, with Bader's analysis of the density", "program": "our DFT code", "known_error": "In our tests on over 100 crystals, our DFT code's and VASP's mean charges of an element differed by 0.01 e in the median, and by about 0.3 e at most, in perchlorates, where our DFT code's match a calculation with all the electrons."}, "notes": ["Sites are numbered by element in the order of the structure's list, and are given only where an element's atoms differ by 0.05 e or more.", "A Bader charge is not an oxidation state: in a salt it's usually smaller, and in an alloy it also counts how the atoms share the space.", "Our own script averages the atoms' charges, and gives any maximum of the density on a bond between two like atoms of a non-metal or metalloid to those atoms.", "The remaining notes are on the crystal's structure and ground state.", "The gap in r²SCAN is typically 20 to 30% too narrow, by our tests."], "values": {"mean_charges_e": {"Mg": 1.71, "V": 1.99, "N": -1.8}, "charges_of_unlike_sites_e": {"N1": -1.72, "N2": -1.84}, "mean_basin_volumes_Å3": {"Mg": 5.3, "V": 7.8, "N": 17.9}}, "structure": {"cell": {"a": 9.849, "b": 5.788, "c": 5.05}, "sites": [["Mg", "8b", 0.1648, 0.1661, 0], ["V", "4a", 0, 0.3361, 0.4943], ["N", "4a", 0, 0.3641, 0.1296], ["N", "8b", 0.1484, 0.1839, 0.5824]], "relaxed_in": "r²SCAN", "starting_structure": "a calculated one from the Materials Project"}, "ground_state": {"method": "r²SCAN", "program": "our DFT code", "energy_above_hull_meV_per_atom": 0, "magnetic_order": "none"}, "run_times": {"this_property": ["Our DFT code, r²SCAN single point with Bader charges (12 atoms, 256 k-points): 21 s on 4 vCPUs (AMD EPYC)."]}}